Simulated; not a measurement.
{"formula": "Pr4Si3S12", "space_group": "R3c", "property": "infrared spectrum", "method": {"name": "r²SCAN, from the harmonic vibrations at Γ and the Born charges", "program": "our DFT code", "known_error": "In our tests of r²SCAN on 200 measured infrared and Raman lines of 41 crystals, half of the frequencies were within 1.6% and nine in ten within 7%, soft ones worst, but no intensity was compared with a measurement; none of those tests used our PAW files with 4f in the core."}, "notes": ["By symmetry, the optical modes are 18A1 + 37E, seen in both Raman and infrared spectra; and 19A2, seen in neither.", "Only a few kinds of bond are examined in naming a mode's motion, so it may also stretch others.", "The lines are at their harmonic, transverse frequencies. Stability away from Γ wasn't calculated. Intensities are areas, averaged over directions and for a mole of the formula as it's written. A relative one has the largest as 100, and is null where symmetry forbids the line. Brackets give the direction of the field that is absorbed. Only the main shares of the kinetic energy are given.", "The remaining notes are on the crystal's structure and ground state.", "A real form can lie above another if it is made at high pressure or temperature. DFT can also misrank two forms, as r²SCAN puts rutile above anatase, and hcp Co above bcc.", "Pr is calculated as trivalent, with its 4f electrons held in the core, so their moment and levels are left out. Its PAW file is pslibrary's, regenerated with an added f projector that was set by agreement with VASP.", "The gap in r²SCAN is usually too narrow, but the 4f levels that are left out, above all Pr's and Tb's, can really lie inside a wide gap, and make the real one narrower still."], "caution": "Some of these results are doubtful; see the notes after them.", "values": {"infrared_active_lines": 55, "strongest_line_cm-1": 482, "its_intensity_km_per_mol": 1292, "total_intensity_km_per_mol": 9754, "highest_polar_longitudinal_frequency_cm-1": 568, "lines": [{"frequency_cm-1": 22, "symmetry": "E (⊥ c)", "relative_intensity": 8, "raman_active": true, "kinetic_energy": "Pr 74%, S 23%"}, {"frequency_cm-1": 47, "symmetry": "E (⊥ c)", "relative_intensity": 0, "raman_active": true, "kinetic_energy": "Pr 85%"}, {"frequency_cm-1": 54, "symmetry": "A2", "relative_intensity": null, "raman_active": false, "kinetic_energy": "Pr 82%"}, {"frequency_cm-1": 58, "symmetry": "A1 (∥ c)", "relative_intensity": 7, "raman_active": true, "kinetic_energy": "Pr 83%, S 16%"}, {"frequency_cm-1": 63, "symmetry": "E (⊥ c)", "relative_intensity": 0, "raman_active": true, "kinetic_energy": "Pr 75%, S 23%"}, {"frequency_cm-1": 66, "symmetry": "A2", "relative_intensity": null, "raman_active": false, "kinetic_energy": "Pr 66%, S 28%"}, {"frequency_cm-1": 74, "symmetry": "E (⊥ c)", "relative_intensity": 3, "raman_active": true, "kinetic_energy": "Pr 65%, S 31%"}, {"frequency_cm-1": 81, "symmetry": "A1 (∥ c)", "relative_intensity": 0, "raman_active": true, "kinetic_energy": "Pr 83%, S 17%"}, {"frequency_cm-1": 84, "symmetry": "A2", "relative_intensity": null, "raman_active": false, "kinetic_energy": "S 57%, Pr 38%"}, {"frequency_cm-1": 87, "symmetry": "E (⊥ c)", "relative_intensity": 2, "raman_active": true, "kinetic_energy": "Pr 67%, S 28%"}, {"frequency_cm-1": 93, "symmetry": "E (⊥ c)", "relative_intensity": 3, "raman_active": true, "kinetic_energy": "Pr 84%"}, {"frequency_cm-1": 100, "symmetry": "A1 (∥ c)", "relative_intensity": 0, "raman_active": true, "kinetic_energy": "Pr 78%, S 18%"}, {"frequency_cm-1": 106, "symmetry": "E (⊥ c)", "relative_intensity": 22, "raman_active": true, "kinetic_energy": "S 75%, Pr 20%"}, {"frequency_cm-1": 107, "symmetry": "A2", "relative_intensity": null, "raman_active": false, "kinetic_energy": "Pr 53%, S 38%"}, {"frequency_cm-1": 110, "symmetry": "E (⊥ c)", "relative_intensity": 1, "raman_active": true, "kinetic_energy": "Pr 75%, S 20%"}, {"frequency_cm-1": 114, "symmetry": "A2", "relative_intensity": null, "raman_active": false, "kinetic_energy": "S 91%", "motion": "stretches Pr–S"}, {"frequency_cm-1": 114, "symmetry": "E (⊥ c)", "relative_intensity": 6, "raman_active": true, "kinetic_energy": "S 69%, Pr 26%"}, {"frequency_cm-1": 129, "symmetry": "A1 (∥ c)", "relative_intensity": 0, "raman_active": true, "kinetic_energy": "S 92%", "motion": "turns SiS₄ groups"}, {"frequency_cm-1": 136, "symmetry": "E (⊥ c)", "relative_intensity": 0, "raman_active": true, "kinetic_energy": "S 80%"}, {"frequency_cm-1": 139, "symmetry": "A1 (∥ c)", "relative_intensity": 43, "raman_active": true, "kinetic_energy": "S 58%, Pr 31%", "motion": "stretches Pr–S"}, {"frequency_cm-1": 140, "symmetry": "E (⊥ c)", "relative_intensity": 22, "raman_active": true, "kinetic_energy": "S 72%, Pr 21%"}, {"frequency_cm-1": 144, "symmetry": "A2", "relative_intensity": null, "raman_active": false, "kinetic_energy": "Pr 57%, S 35%"}, {"frequency_cm-1": 144, "symmetry": "E (⊥ c)", "relative_intensity": 1, "raman_active": true, "kinetic_energy": "S 75%", "motion": "stretches Pr–S"}, {"frequency_cm-1": 145, "symmetry": "A1 (∥ c)", "relative_intensity": 16, "raman_active": true, "kinetic_energy": "S 69%, Pr 17%", "motion": "shifts SiS₄ groups"}, {"frequency_cm-1": 152, "symmetry": "A1 (∥ c)", "relative_intensity": 1, "raman_active": true, "kinetic_energy": "S 85%", "motion": "stretches Pr–S"}, {"frequency_cm-1": 157, "symmetry": "E (⊥ c)", "relative_intensity": 1, "raman_active": true, "kinetic_energy": "S 68%, Si 24%", "motion": "shifts SiS₄ groups"}, {"frequency_cm-1": 158, "symmetry": "A2", "relative_intensity": null, "raman_active": false, "kinetic_energy": "S 61%, Pr 22%, Si 17%", "motion": "shifts SiS₄ groups"}, {"frequency_cm-1": 160, "symmetry": "E (⊥ c)", "relative_intensity": 9, "raman_active": true, "kinetic_energy": "S 65%, Pr 25%", "motion": "stretches Pr–S"}, {"frequency_cm-1": 162, "symmetry": "A2", "relative_intensity": null, "raman_active": false, "kinetic_energy": "S 68%, Pr 29%", "motion": "stretches Pr–S"}, {"frequency_cm-1": 162, "symmetry": "E (⊥ c)", "relative_intensity": 2, "raman_active": true, "kinetic_energy": "S 68%, Pr 16%, Si 16%", "motion": "stretches Pr–S"}, {"frequency_cm-1": 183, "symmetry": "E (⊥ c)", "relative_intensity": 0, "raman_active": true, "kinetic_energy": "S 85%", "motion": "stretches Pr–S"}, {"frequency_cm-1": 183, "symmetry": "A1 (∥ c)", "relative_intensity": 4, "raman_active": true, "kinetic_energy": "S 85%", "motion": "turns SiS₄ groups"}, {"frequency_cm-1": 194, "symmetry": "A1 (∥ c)", "relative_intensity": 7, "raman_active": true, "kinetic_energy": "S 71%, Pr 19%", "motion": "stretches Pr–S"}, {"frequency_cm-1": 196, "symmetry": "E (⊥ c)", "relative_intensity": 12, "raman_active": true, "kinetic_energy": "S 82%", "motion": "stretches Pr–S"}, {"frequency_cm-1": 198, "symmetry": "A2", "relative_intensity": null, "raman_active": false, "kinetic_energy": "S 75%, Pr 19%", "motion": "stretches Pr–S"}, {"frequency_cm-1": 199, "symmetry": "E (⊥ c)", "relative_intensity": 6, "raman_active": true, "kinetic_energy": "S 81%", "motion": "stretches Pr–S"}, {"frequency_cm-1": 203, "symmetry": "E (⊥ c)", "relative_intensity": 31, "raman_active": true, "kinetic_energy": "S 78%, Pr 17%", "motion": "stretches Pr–S"}, {"frequency_cm-1": 211, "symmetry": "A2", "relative_intensity": null, "raman_active": false, "kinetic_energy": "S 72%", "motion": "stretches Pr–S"}, {"frequency_cm-1": 213, "symmetry": "E (⊥ c)", "relative_intensity": 0, "raman_active": true, "kinetic_energy": "S 89%", "motion": "bends SiS₄ groups"}, {"frequency_cm-1": 218, "symmetry": "A1 (∥ c)", "relative_intensity": 0, "raman_active": true, "kinetic_energy": "S 90%", "motion": "stretches Pr–S"}, {"frequency_cm-1": 219, "symmetry": "E (⊥ c)", "relative_intensity": 0, "raman_active": true, "kinetic_energy": "S 91%", "motion": "stretches Pr–S"}, {"frequency_cm-1": 223, "symmetry": "A2", "relative_intensity": null, "raman_active": false, "kinetic_energy": "S 90%", "motion": "bends SiS₄ groups"}, {"frequency_cm-1": 235, "symmetry": "E (⊥ c)", "relative_intensity": 6, "raman_active": true, "kinetic_energy": "S 90%", "motion": "bends SiS₄ groups"}, {"frequency_cm-1": 237, "symmetry": "A1 (∥ c)", "relative_intensity": 2, "raman_active": true, "kinetic_energy": "S 87%", "motion": "bends SiS₄ groups"}, {"frequency_cm-1": 237, "symmetry": "A2", "relative_intensity": null, "raman_active": false, "kinetic_energy": "S 93%", "motion": "bends SiS₄ groups"}, {"frequency_cm-1": 241, "symmetry": "E (⊥ c)", "relative_intensity": 0, "raman_active": true, "kinetic_energy": "S 94%", "motion": "bends SiS₄ groups"}, {"frequency_cm-1": 262, "symmetry": "E (⊥ c)", "relative_intensity": 2, "raman_active": true, "kinetic_energy": "S 81%, Si 18%", "motion": "bends SiS₄ groups"}, {"frequency_cm-1": 267, "symmetry": "A2", "relative_intensity": null, "raman_active": false, "kinetic_energy": "S 91%", "motion": "bends SiS₄ groups"}, {"frequency_cm-1": 273, "symmetry": "A1 (∥ c)", "relative_intensity": 6, "raman_active": true, "kinetic_energy": "S 87%", "motion": "bends SiS₄ groups"}, {"frequency_cm-1": 273, "symmetry": "E (⊥ c)", "relative_intensity": 61, "raman_active": true, "kinetic_energy": "S 80%, Si 16%", "motion": "bends SiS₄ groups"}, {"frequency_cm-1": 276, "symmetry": "E (⊥ c)", "relative_intensity": 0, "raman_active": true, "kinetic_energy": "S 86%", "motion": "bends SiS₄ groups"}, {"frequency_cm-1": 281, "symmetry": "A1 (∥ c)", "relative_intensity": 29, "raman_active": true, "kinetic_energy": "S 81%, Si 16%", "motion": "bends SiS₄ groups"}, {"frequency_cm-1": 285, "symmetry": "E (⊥ c)", "relative_intensity": 9, "raman_active": true, "kinetic_energy": "S 91%", "motion": "bends SiS₄ groups"}, {"frequency_cm-1": 289, "symmetry": "A2", "relative_intensity": null, "raman_active": false, "kinetic_energy": "S 87%", "motion": "bends SiS₄ groups"}, {"frequency_cm-1": 291, "symmetry": "A2", "relative_intensity": null, "raman_active": false, "kinetic_energy": "S 88%", "motion": "bends SiS₄ groups"}, {"frequency_cm-1": 292, "symmetry": "E (⊥ c)", "relative_intensity": 0, "raman_active": true, "kinetic_energy": "S 89%", "motion": "bends SiS₄ groups"}, {"frequency_cm-1": 298, "symmetry": "A1 (∥ c)", "relative_intensity": 0, "raman_active": true, "kinetic_energy": "S 94%", "motion": "bends SiS₄ groups"}, {"frequency_cm-1": 305, "symmetry": "E (⊥ c)", "relative_intensity": 8, "raman_active": true, "kinetic_energy": "S 91%", "motion": "bends SiS₄ groups"}, {"frequency_cm-1": 404, "symmetry": "E (⊥ c)", "relative_intensity": 0, "raman_active": true, "kinetic_energy": "S 99%", "motion": "stretches Si–S symmetrically"}, {"frequency_cm-1": 405, "symmetry": "A1 (∥ c)", "relative_intensity": 10, "raman_active": true, "kinetic_energy": "S 99%", "motion": "stretches Si–S symmetrically"}, {"frequency_cm-1": 405, "symmetry": "A2", "relative_intensity": null, "raman_active": false, "kinetic_energy": "S 99%", "motion": "stretches Si–S symmetrically"}, {"frequency_cm-1": 406, "symmetry": "E (⊥ c)", "relative_intensity": 3, "raman_active": true, "kinetic_energy": "S 99%", "motion": "stretches Si–S symmetrically"}, {"frequency_cm-1": 480, "symmetry": "E (⊥ c)", "relative_intensity": 50, "raman_active": true, "kinetic_energy": "Si 59%, S 41%", "motion": "stretches Si–S antisymmetrically"}, {"frequency_cm-1": 482, "symmetry": "E (⊥ c)", "relative_intensity": 100, "raman_active": true, "kinetic_energy": "Si 59%, S 41%", "motion": "stretches Si–S antisymmetrically"}, {"frequency_cm-1": 492, "symmetry": "A2", "relative_intensity": null, "raman_active": false, "kinetic_energy": "Si 60%, S 40%", "motion": "stretches Si–S antisymmetrically"}, {"frequency_cm-1": 497, "symmetry": "A1 (∥ c)", "relative_intensity": 26, "raman_active": true, "kinetic_energy": "Si 59%, S 41%", "motion": "stretches Si–S antisymmetrically"}, {"frequency_cm-1": 515, "symmetry": "A1 (∥ c)", "relative_intensity": 86, "raman_active": true, "kinetic_energy": "Si 62%, S 38%", "motion": "stretches Si–S antisymmetrically"}, {"frequency_cm-1": 519, "symmetry": "A2", "relative_intensity": null, "raman_active": false, "kinetic_energy": "Si 62%, S 37%", "motion": "stretches Si–S antisymmetrically"}, {"frequency_cm-1": 523, "symmetry": "E (⊥ c)", "relative_intensity": 17, "raman_active": true, "kinetic_energy": "Si 60%, S 39%", "motion": "stretches Si–S antisymmetrically"}, {"frequency_cm-1": 526, "symmetry": "E (⊥ c)", "relative_intensity": 29, "raman_active": true, "kinetic_energy": "Si 62%, S 38%", "motion": "stretches Si–S antisymmetrically"}, {"frequency_cm-1": 549, "symmetry": "E (⊥ c)", "relative_intensity": 24, "raman_active": true, "kinetic_energy": "Si 63%, S 37%", "motion": "stretches Si–S antisymmetrically"}, {"frequency_cm-1": 554, "symmetry": "E (⊥ c)", "relative_intensity": 53, "raman_active": true, "kinetic_energy": "Si 63%, S 37%", "motion": "stretches Si–S antisymmetrically"}, {"frequency_cm-1": 557, "symmetry": "A2", "relative_intensity": null, "raman_active": false, "kinetic_energy": "Si 62%, S 38%", "motion": "stretches Si–S antisymmetrically"}, {"frequency_cm-1": 558, "symmetry": "A1 (∥ c)", "relative_intensity": 20, "raman_active": true, "kinetic_energy": "Si 64%, S 35%", "motion": "stretches Si–S antisymmetrically"}]}, "structure": {"cell": {"a": 19.301, "c": 8.021}, "sites": [["Pr", "6a", 0, 0, 0], ["Pr", "18b", 0.0034, 0.232, 0.2079], ["Si", "18b", 0.1476, 0.4673, 0.3237], ["S", "18b", 0.0002, 0.2674, 0.8486], ["S", "18b", 0.0832, 0.2015, 0.5077], ["S", "18b", 0.1257, 0.0602, 0.7498], ["S", "18b", 0.1537, 0.3813, 0.1702]], "relaxed_in": "r²SCAN", "starting_structure": "a calculated one from the Materials Project"}, "ground_state": {"method": "r²SCAN", "program": "our DFT code", "energy_above_hull_meV_per_atom": 14, "magnetic_order_without_4f_moments": "none"}, "notes_on_the_results": {"notes": ["The second strongest line, at 515 cm⁻¹, is 86% as strong as the strongest, so a small error could make them change places.", "The Born charges, as means over directions and each element's atoms, are 4.10 for Pr, 3.03 for Si and −2.12 for S. A line's dipole needn't follow from the mean Born charges, since their principal values run from 2.38 to 3.87 for Si and from −3.41 to −1.10 for S.", "The remaining notes are on the crystal's structure and ground state.", "The crystal lies 14 meV per atom above another structure of this formula, one built by analogy with a form of Gd₄Si₃S₁₂, in space group P2_1/c."]}, "run_times": {"this_property": ["Our DFT code, r²SCAN DFPT Γ-point phonons, permittivity and Born charges with their ground state (38 atoms, 28 k-points, 192-point k-mesh for the field's response in a reduced basis): 72 min on 32 vCPUs (Intel Xeon)."]}}